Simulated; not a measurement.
{"material": "Li2BaMg2Ge2", "space_group": "R-3m (166)", "method": "Plane-wave PAW DFT in our DFT code, on a perfect, fully ordered crystal, which may really be disordered, or stable only at another pressure or temperature. The main method, r²SCAN, relaxed it at 0 K within its space group, and searched its primitive cell for a lower electronic or magnetic state. Its Fermi surface is in r²SCAN, PBEsol, LAK (the meta-GGA of Lebeda, Aschebrock and Kümmel), HSE06 and r²SCAN with spin–orbit coupling, all from that structure and any moments, with no further search. Spin–orbit coupling is left out unless it's named. The interpolated bands were cut into sheets at a row of energies, for a thermal mean at 295 K, and Chambers's formula was summed over the electrons' semiclassical orbits on them, without magnetic breakdown. Except in any section on phonons, the scattering isn't calculated. Every state is assumed to have either the same mean free path λ or the same relaxation time, whose size then cancels from the weak-field Hall coefficient. The Hall tensors for assumed scattering in r²SCAN, PBEsol, LAK, HSE06 and r²SCAN with spin–orbit coupling, at 295 K, and any bands' parts of them, come instead from further runs, in which our own code summed the weak-field limit of Chambers's formula over the sheets' triangles, with no orbits. Those sheets were cut at the usual accuracy.", "definitions": "The Hall tensor R is that of E = (R B) × J, and is negative for electrons. Its mean is a third of its trace. The Hall density is 1/|eR|, from that mean, and counts the carriers only for a single round pocket. ρλ is the resistivity times an equal path, and its mean is that of the mean conductivity. The Hall mobility is the size of the mean R over the mean resistivity, so in an anisotropic metal it mixes directions. It's left out where the anisotropy is extreme, or puts it above the mobility for every choice of axes. The ballistic conductance is per area of the named plane. x lies along a, y in the plane of a and b, and z at right angles to both.", "tests": "Our tests, as shares of a Hall tensor's largest component (or of 0.5e-10 m³/C, if that is more), for assumed scattering: in the main method, finer meshes and sheets moved about 4,000 metals' tensors at 0 K by a median 0.3%, about one in 100 by over 10%, and the worst by 56%. Our own sum over the triangles stands in for the orbits where the usual sheets failed, where ρλ differs over tenfold between directions, or where the tensors at 0 and 295 K lie very far apart. In PBEsol, VASP with BoltzTraP2 repeated 131 cells of up to 8 atoms within a median 2.5% for equal paths and 5% for equal times, though a tenth were over about 20% off, and the worst 73%. The finer settings moved the mean transverse magnetoresistance at 100 T nm by a median 0.3% of itself and up to 20%, where it's over 0.001%. HSE06's k-mesh is twice as coarse as the others', and neither it nor the phonons' meshes were tested.", "lab_check": "Our Hall coefficients missed their lab check, which was fixed beforehand for equal paths. In 15 nonmagnetic compounds at room temperature, two of them silicides and none an aluminide, the main method's differed from the measured ones by a median 59%, with one sign wrong, and 5 of 14 elements' signs were wrong too. For equal times the compounds' differed by 57%, with no sign wrong. With the phonons' own scattering they differed by 39%, with no sign wrong, in the 14 that gave a value. Most of the measurements are of films or were read off figures, and three doubtful ones were left out. Other studies of three of our worst misses, which we looked for only afterwards, differ from those used by up to tenfold and lie nearer to ours, so these figures may overstate our errors up to twofold.", "doubts": ["Some of these results are doubtful; see the notes after them."], "with_the_phonons'_scattering": "Its phonons weren't calculated, so its stability is unchecked too.", "Hall_coefficient_at_295_K_for_assumed_scattering_1e-10_m3_C": {"r²SCAN": {"equal_mean_free_paths": {"field along a": -159.0, "field along c": 137.0, "mean": -60.1}, "equal_relaxation_times": {"field along a": -131.0, "field along c": 201.0, "mean": -20.6}}, "PBEsol": {"equal_mean_free_paths": {"field along a": -30.6, "field along c": 23.8, "mean": -12.5}, "equal_relaxation_times": {"field along a": -27.9, "field along c": 34.8, "mean": -7.02}}, "LAK": {"equal_mean_free_paths": {"field along a": -322.0, "field along c": 290.0, "mean": -118.0}, "equal_relaxation_times": {"field along a": -259.0, "field along c": 397.0, "mean": -40.7}}, "HSE06": {"equal_mean_free_paths": {"field along a": -465.0, "field along c": 478.0, "mean": -150.0}, "equal_relaxation_times": {"field along a": -367.0, "field along c": 670.0, "mean": -21.2}}, "r²SCAN with spin–orbit coupling": {"equal_mean_free_paths": {"field along a": -169.0, "field along c": 29.9, "mean": -103.0}, "equal_relaxation_times": {"field along a": -156.0, "field along c": 0.631, "mean": -104.0}}}, "its_mean_for_equal_paths": {"sign": "All 5 methods with a value have it negative, though they share that assumption.", "range_across_methods_1e-10_m3_C": 138.0, "as_percent_of_their_mean_size": 150.0}, "from_that_mean": {"r²SCAN": {"sign": "as of electrons", "Hall_density_1e22_per_cm3": 0.104, "Hall_density_per_atom": 0.0237, "Hall_mobility_for_each_nm_of_path_cm2_V_s": 1.97}, "PBEsol": {"sign": "as of electrons", "Hall_density_1e22_per_cm3": 0.501, "Hall_density_per_atom": 0.114, "Hall_mobility_for_each_nm_of_path_cm2_V_s": 1.39}, "LAK": {"sign": "as of electrons", "Hall_density_1e22_per_cm3": 0.0528, "Hall_density_per_atom": 0.012, "Hall_mobility_for_each_nm_of_path_cm2_V_s": 2.08}, "HSE06": {"sign": "as of electrons", "Hall_density_1e22_per_cm3": 0.0415, "Hall_density_per_atom": 0.00947, "Hall_mobility_for_each_nm_of_path_cm2_V_s": 2.03}, "r²SCAN with spin–orbit coupling": {"sign": "as of electrons", "Hall_density_1e22_per_cm3": 0.0608, "Hall_density_per_atom": 0.0139, "Hall_mobility_for_each_nm_of_path_cm2_V_s": 3.44}}, "by_band_in_r²SCAN_for_equal_paths": {"about": "The bands near the Fermi level, upwards in energy, but for those with next to no part. Two that a screw axis sticks together on a face of the zone count as one.", "bands": [{"percent_of_the_conductivity": 10.0, "part_of_the_mean_Hall_coefficient_1e-10_m3_C": 72.3}, {"percent_of_the_conductivity": 36.8, "part_of_the_mean_Hall_coefficient_1e-10_m3_C": 143.0}, {"percent_of_the_conductivity": 53.2, "part_of_the_mean_Hall_coefficient_1e-10_m3_C": -275.0}]}, "magnetoresistance": {"about": "The rise of the resistivity in a field, in % and to no finer than 0.001, for equal paths. It depends only on the field times the path. A mean is over fields and currents along x, y and z. These values have no lab check.", "transverse_mean": {"r²SCAN": {"100 T nm": 5.3, "1000 T nm": 220.0}, "PBEsol": {"100 T nm": 2.3, "1000 T nm": 98.0}, "LAK": {"100 T nm": 6.8, "1000 T nm": 280.0}, "HSE06": {"100 T nm": 7.8, "1000 T nm": 300.0}, "r²SCAN with spin–orbit coupling": {"100 T nm": 3.8, "1000 T nm": 200.0}}, "longitudinal_mean": {"r²SCAN": {"100 T nm": 1.8, "1000 T nm": 30.0}, "PBEsol": {"100 T nm": 0.74, "1000 T nm": 19.0}, "LAK": {"100 T nm": 2.4, "1000 T nm": 32.0}, "HSE06": {"100 T nm": 2.8, "1000 T nm": 36.0}, "r²SCAN with spin–orbit coupling": {"100 T nm": 1.2, "1000 T nm": 24.0}}, "in_r²SCAN_at_100_T_nm": {"field along x": {"current along x": 1.7, "current along y": 4.6, "current along z": 4.0}, "field along y": {"current along x": 4.7, "current along y": 1.7, "current along z": 4.0}, "field along z": {"current along x": 7.1, "current along y": 7.1, "current along z": 2.1}}}, "Fermi_surface": {"r²SCAN": {"rho_lambda_1e-16_ohm_m2": {"along a": 296.0, "along c": 326.0, "mean": 306.0}, "mean_speed_1e5_m_s": 2.8, "ballistic_conductance_1e15_S_m2": {"(0001)": 0.0238, "(10-10)": 0.0252, "(11-20)": 0.0252, "(10-11)": 0.0251}}, "PBEsol": {"rho_lambda_1e-16_ohm_m2": {"along a": 87.4, "along c": 95.4, "mean": 89.9}, "mean_speed_1e5_m_s": 4.07, "ballistic_conductance_1e15_S_m2": {"(0001)": 0.0818, "(10-10)": 0.0855, "(11-20)": 0.0859, "(10-11)": 0.0855}}, "LAK": {"rho_lambda_1e-16_ohm_m2": {"along a": 545.0, "along c": 622.0, "mean": 568.0}, "mean_speed_1e5_m_s": 2.49, "ballistic_conductance_1e15_S_m2": {"(0001)": 0.0126, "(10-10)": 0.0136, "(11-20)": 0.0136, "(10-11)": 0.0136}}, "HSE06": {"rho_lambda_1e-16_ohm_m2": {"along a": 723.0, "along c": 781.0, "mean": 741.0}, "mean_speed_1e5_m_s": 2.53, "ballistic_conductance_1e15_S_m2": {"(0001)": 0.00986, "(10-10)": 0.0103, "(11-20)": 0.0103, "(10-11)": 0.0103}}, "r²SCAN with spin–orbit coupling": {"rho_lambda_1e-16_ohm_m2": {"along a": 297.0, "along c": 302.0, "mean": 298.0}, "mean_speed_1e5_m_s": 2.78, "ballistic_conductance_1e15_S_m2": {"(0001)": 0.0253, "(10-10)": 0.0255, "(11-20)": 0.0253, "(10-11)": 0.0253}}}, "at_0_K": {"Hall_coefficient_1e-10_m3_C": {"r²SCAN": {"equal_mean_free_paths": {"field along a": -201.0, "field along c": 163.0, "mean": -79.8}, "equal_relaxation_times": {"field along a": -175.0, "field along c": 269.0, "mean": -26.7}}, "PBEsol": {"equal_mean_free_paths": {"field along a": -31.2, "field along c": 24.0, "mean": -12.8}, "equal_relaxation_times": {"field along a": -28.2, "field along c": 37.0, "mean": -6.47}}, "LAK": {"equal_mean_free_paths": {"field along a": -794.0, "field along c": 687.0, "mean": -300.0}, "equal_relaxation_times": {"field along a": -744.0, "field along c": 954.0, "mean": -178.0}}, "HSE06": {"equal_mean_free_paths": {"field along a": -2540.0, "field along c": 2710.0, "mean": -791.0}, "equal_relaxation_times": {"field along a": -2310.0, "field along c": 3990.0, "mean": -207.0}}, "r²SCAN with spin–orbit coupling": {"equal_mean_free_paths": {"field along a": -238.0, "field along c": -33.4, "mean": -170.0}, "equal_relaxation_times": {"field along a": -213.0, "field along c": -77.2, "mean": -168.0}}}, "largest_change_of_a_component_with_finer_meshes_and_sheets_in_r²SCAN": {"equal_mean_free_paths": {"1e-10_m3_C": 1.2, "percent_of_the_largest_component": 0.6}, "equal_relaxation_times": {"1e-10_m3_C": 1.2, "percent_of_the_largest_component": 0.4}}}, "copper_calculated_likewise": {"Hall_coefficient_at_295_K_1e-10_m3_C": {"with_the_phonons'_scattering": {"r²SCAN": -0.399, "PBEsol": -0.389, "RPBE": -0.477}, "equal_mean_free_paths": {"r²SCAN": -0.357, "PBEsol": -0.358, "LAK": -0.35, "HSE06": -0.375}, "equal_relaxation_times": {"r²SCAN": -0.452, "PBEsol": -0.453, "LAK": -0.444, "HSE06": -0.472}}, "transverse_magnetoresistance_at_100_T_nm_percent": {"r²SCAN": 0.027, "PBEsol": 0.027, "LAK": 0.027, "HSE06": 0.028}}, "structure_in_r²SCAN": {"conventional_cell": {"lengths_A": [4.5929, 4.5929, 26.2301], "angles_deg": [90.0, 90.0, 120.0]}, "primitive_vectors_A": [[2.2964, 1.3258, 8.7434], [-2.2964, 1.3258, 8.7434], [0.0, -2.6517, 8.7434]], "fractional_sites": [["Li", 0.4302, 0.4302, 0.4302], ["Li", 0.5698, 0.5698, 0.5698], ["Ba", 0.0, 0.0, 0.0], ["Mg", 0.136, 0.136, 0.136], ["Mg", 0.864, 0.864, 0.864], ["Ge", 0.2422, 0.2422, 0.2422], ["Ge", 0.7578, 0.7578, 0.7578]]}, "notes_on_the_results": {"doubts": ["In r²SCAN, LAK, HSE06 and r²SCAN with spin–orbit coupling its Fermi surface is small, so a slight shift of its bands or slight doping could change these values greatly.", "In r²SCAN its bands' parts of the mean Hall coefficient for equal paths nearly cancel, so unequal scattering could change even its sign."]}, "run_times": ["r²SCAN relaxation of the crystal, with a search for lower electronic states, in our DFT code (7 atoms): 212 s on 32 vCPUs (AMD EPYC 9755).", "r²SCAN Fermi sheets at 295 K, with their orbits in a magnetic field, in our DFT code (7 atoms): 58 s on 16 vCPUs (Intel Xeon).", "r²SCAN Fermi sheets at 0 K, with their orbits in a magnetic field, in our DFT code, 2 runs (7 atoms): 35 to 57 s each on 16 vCPUs (AMD EPYC, Intel Xeon).", "PBEsol Fermi sheets at 295 K, with their orbits in a magnetic field, in our DFT code (7 atoms): 36 s on 16 vCPUs (Intel Xeon).", "PBEsol Fermi sheets at 0 K, with their orbits in a magnetic field, in our DFT code (7 atoms): 43 s on 16 vCPUs (Intel Xeon).", "LAK Fermi sheets at 295 K, with their orbits in a magnetic field, in our DFT code (7 atoms): 40 s on 16 vCPUs (AMD EPYC).", "LAK Fermi sheets at 0 K, with their orbits in a magnetic field, in our DFT code (7 atoms): 42 s on 16 vCPUs (Intel Xeon).", "HSE06 Fermi sheets at 295 K, with their orbits in a magnetic field, in our DFT code (7 atoms): 158 s on 16 vCPUs (Intel Xeon).", "HSE06 Fermi sheets at 0 K, with their orbits in a magnetic field, in our DFT code (7 atoms): 33 s on 16 vCPUs (AMD EPYC).", "r²SCAN with spin–orbit coupling Fermi sheets at 295 K, with their orbits in a magnetic field, in our DFT code (7 atoms): 91 s on 16 vCPUs (Intel Xeon).", "r²SCAN with spin–orbit coupling Fermi sheets at 0 K, with their orbits in a magnetic field, in our DFT code (7 atoms): 46 s on 16 vCPUs (AMD EPYC).", "r²SCAN Fermi sheets at 295 K, for the sum over their triangles, in our DFT code (7 atoms): 148 s on 16 vCPUs (Intel Xeon).", "PBEsol Fermi sheets at 295 K, for the sum over their triangles, in our DFT code (7 atoms): 94 s on 16 vCPUs (Intel Xeon).", "LAK Fermi sheets at 295 K, for the sum over their triangles, in our DFT code (7 atoms): 123 s on 16 vCPUs (Intel Xeon).", "HSE06 Fermi sheets at 295 K, for the sum over their triangles, in our DFT code (7 atoms): 148 s on 16 vCPUs (Intel Xeon).", "r²SCAN with spin–orbit coupling Fermi sheets at 295 K, for the sum over their triangles, in our DFT code (7 atoms): 180 s on 16 vCPUs (AMD EPYC)."]}